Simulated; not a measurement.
{"formula": "Ba2SrBi2", "space_group": "Ibam", "property": "Bader charges", "method": {"name": "r²SCAN+rVV10, with Bader's analysis of the density", "program": "our DFT code", "known_error": "In our tests on over 100 crystals, our DFT code's and VASP's mean charges of an element differed by 0.01 e in the median, and by about 0.3 e at most, in perchlorates, where our DFT code's match a calculation with all the electrons."}, "notes": ["A Bader charge is not an oxidation state: in a salt it's usually smaller, and in an alloy it also counts how the atoms share the space.", "Our own script averages the atoms' charges, and gives any maximum of the density on a bond between two like atoms of a non-metal or metalloid to those atoms.", "The values leave out spin–orbit coupling.", "The remaining notes are on the crystal's structure and ground state.", "The ground state's two gaps alone don't show whether spin–orbit coupling has inverted the bands.", "Without spin–orbit coupling, the gap in r²SCAN+rVV10 of a compound of Pb, Bi or Po can be far wider than the real one, as it is in PbTe and Bi₂Te₃.", "With spin–orbit coupling a gap in r²SCAN+rVV10 is usually too narrow, unless the bands are inverted, so it needn't be nearer the real one than the gap without."], "caution": "The crystal's structure or ground state is in some doubt; see the notes after the results.", "structure": {"cell": {"a": 8.938, "b": 13.833, "c": 7.432}, "sites": [["Ba", "8j", 0.1425, 0.3555, 0], ["Sr", "4a", 0, 0, 0.25], ["Bi", "8j", 0.2474, 0.6133, 0]], "relaxed_in": "r²SCAN+rVV10", "starting_structure": "a calculated one from the Alexandria database"}, "values": {"mean_charges_e": {"Ba": 1.29, "Sr": 1.28, "Bi": -1.93}, "mean_basin_volumes_Å3": {"Ba": 34.7, "Sr": 24.0, "Bi": 68.2}}, "ground_state": {"method": "r²SCAN+rVV10", "program": "our DFT code", "energy_above_hull_meV_per_atom": 62, "magnetic_order": "none"}, "notes_on_the_results": {"notes": ["The remaining notes are on the crystal's structure and ground state.", "Another structure of this formula, one from Alexandria in space group Cmc2_1, lies 27 meV per atom below the crystal."]}, "run_times": {"this_property": ["Our DFT code, r²SCAN+rVV10 single point with Bader charges (10 atoms, 5×5×5 k-mesh): 50 s on 4 vCPUs (Intel Xeon)."]}}